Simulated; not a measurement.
{"formula": "Mg2InSbN4", "space_group": "Pmn2_1", "property": "piezoelectric response", "method": {"name": "r²SCAN, from the Berry phases and stresses of strained cells, the Born charges and the vibrations at Γ, at 0 K", "program": "dft", "known_error": "In our tests of r²SCAN on three crystals like wurtzite, d₃₃ was 2 to 20% from the measured one, and a soft crystal's coefficients, or those whose electrons' and atoms' parts largely cancel, can be much further off."}, "notes": ["The coefficients are the independent ones of one domain, in Voigt's notation, with x along a and y in the plane of a and b. e is for a held strain, and d for a free crystal.", "The values leave out spin–orbit coupling.", "The remaining notes are on the crystal's structure and ground state.", "The gap in r²SCAN is typically 20 to 30% too narrow, by our tests."], "values": {"largest_longitudinal_e_C_per_m2": 1.24, "largest_longitudinal_d_pC_per_N": 8.4, "largest_shear_d_pC_per_N": 11.2, "size_of_hydrostatic_d_pC_per_N": 0.8, "largest_longitudinal_g_mV_m_per_N": 78.8, "largest_thickness_coupling_k2_percent": 7.1, "largest_shear_thickness_coupling_k2_percent": 9.0, "largest_clamped_film_e31f_C_per_m2": 1.05, "largest_harvesting_figure_GPa": 11.1, "e_C_per_m2": {"e15": 0.4, "e24": 0.36, "e31": 0.52, "e32": 0.6, "e33": -1.24}, "d_pC_per_N": {"d15": 6.7, "d24": 6.0, "d31": 3.1, "d32": 4.5, "d33": -8.4}, "elastic_constants_GPa": {"C11": 246, "C12": 93.4, "C13": 79.3, "C22": 217, "C23": 79.6, "C33": 219, "C44": 59.8, "C55": 59.3, "C66": 61.1}}, "structure": {"cell": {"a": 6.831, "b": 5.943, "c": 5.486}, "sites": [["Mg", "4b", 0.2492, 0.167, 0], ["In", "2a", 0, 0.335, 0.4988], ["Sb", "2a", 0, 0.6702, 0.9952], ["N", "2a", 0, 0.349, 0.1021], ["N", "2a", 0, 0.6778, 0.6319], ["N", "4b", 0.2355, 0.8337, 0.1176]], "relaxed_in": "r²SCAN", "starting_structure": "a calculated one from the Alexandria database"}, "ground_state": {"method": "r²SCAN", "program": "dft", "energy_above_hull_meV_per_atom": 7, "magnetic_order": "none"}, "notes_on_the_results": {"notes": ["The longitudinal e is largest in size along c, at −1.24 C/m². Of that, +0.48 comes from the electrons with the atoms held, and −1.72 from the atoms' shifts, to which the vibration at 473 cm⁻¹ (73% N and 24% Mg, by kinetic energy) gives −1.13.", "A plate's most nearly longitudinal thickness vibration has a coupling k² of up to 7.1%, with the plate's normal along c. Along it, the static permittivity with the cell held is 10.4, and the stiffness against stretching is 219 GPa. A shear thickness vibration's k² is up to 9.0%, with the normal along (x, y, z) = (0.00, 0.56, 0.83).", "In a film that its substrate holds in the plane, the transverse coefficient e₃₁,f, which is the charge on its faces for a stretch in the plane, is up to 1.05 C/m² in size, with the film's normal along c. The harvesting figure e₃₁,f²/ε is up to 11.1 GPa, with the normal along c, where the film's relative permittivity is 11.2.", "In size, the largest longitudinal d is 8.4 pC/N, along c. The largest voltage coefficient g of a plate with electrodes on its faces, which is d over the free crystal's permittivity, both along its normal, is 78.8 mV m/N, along c. The largest shear coefficient of any cut is 11.2 pC/N in size, with the field along (x, y, z) = (0.00, 0.53, 0.85), and the shear in a plane that contains the field. The hydrostatic coefficient, which is the polarisation that an equal pressure on all sides gives, is 0.8 pC/N in size. For a field along the polar axis, in whichever sense gives the larger result, the least of the three principal strain coefficients is −4.5 pC/N."]}, "run_times": {"this_property": ["r²SCAN DFPT Γ-point phonons, permittivity and Born charges with their ground state (16 atoms, 72 k-points, 1,440-point k-mesh for the field's response in a reduced basis): 13 min on 16 vCPUs (Intel Xeon).", "r²SCAN single point with Berry-phase polarisation (16 atoms, 180 k-points): 43 s on 4 vCPUs (AMD EPYC).", "r²SCAN single point with Berry-phase polarisation, 6 runs (16 atoms, 180 k-points): 22 to 47 s each on 16 vCPUs, summing to 3.6 min.", "Together these used 4.5 vCPU-hours."]}}